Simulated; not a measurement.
{"material": "amorphous Hf₀.₇Nb₀.₃O₁.₅₆N₀.₃₉ on GaN", "family": "amorphous insulators on GaN and silicon carbide", "design": {"channel": "GaN", "host": "Hf", "guest": "Nb", "share": 0.3, "nitrogen": 0.2}, "what": "one cell of amorphous Hf₀.₇Nb₀.₃O₁.₅₆N₀.₃₉", "formula": "Hf24Nb10N14O52", "method": "Quenched from the melt with the learned potential PET-MAD, which also gave the vibrations, and relaxed with its cell in r²SCAN (our DFT code). The gap with vibrations is from one snapshot, so its difference from the gap at rest is noisy. A gap is at Γ. It passes over one filled level for every 20 anions, and up to as many empty ones that are spread over fewer than ten atoms. The optical permittivity is from r²SCAN in VASP.", "check_against_measurements": {"summary": "Barriers for holes were compared with 18 photoemission values from three groups, mostly of simple oxides on GaN. A change of insulator within one group's values was 0.63 eV off, against 1.03 eV for predicting no change, but among the metal oxides alone it was hardly better than predicting no change. Barriers for electrons failed the same check (1.6 eV off, no better than no change), and oxynitrides, the interface's own dipole and the other properties are unchecked.", "properties": {"barrier for holes": {"bar": "missed, with an error in a change of 0.63 eV, where 0.5 was allowed and predicting no change gives 1.03", "least_change_taken_as_resolved": "0.65 eV"}}, "failed": {"barrier for electrons": "an error in a change of 1.63 eV, against a bar of 0.50 and 1.60 for predicting no change"}}, "known_limit": "Against 12 measured cases on GaN and SiC, ten of this method's conduction edges were within about 0.8 eV, as often high as low. MgO's was about 3 eV too low, and that of an oxide of Al and Ti 1.5 eV too high. So a change in the barrier for electrons between insulators was no better than predicting none.", "caveats": ["By our own rule, a cell is partly crystallised if its cations' strongest Bragg peak is over half a perfect crystal's. Glassy ones have 0.15 to 0.4 of it, and some lie between.", "The hybrid's gaps of these glasses can miss those of real films by about 2 eV either way. Silica's is 9.9 eV against a measured 8.9 (Afanas'ev and Stesmans, 2000), and MgO's barriers on GaN are 2.3 eV for holes and 0.1 for electrons, against a measured 1.2 and 2.8 (Supardan and colleagues, 2019)."], "quench_ps": 14.1, "partly_crystallised": false, "density_g_cm3": 7.998, "optical_permittivity_zz": 5.068, "gap_ev": {"r2scan": 3.044, "hse06": 3.837, "dielectric_dependent_pbe0": 4.167, "dielectric_dependent_pbe0_with_vibrations": 4.1}, "cations": {"Hf": {"anions_around": 6.417, "median_bond_angstrom": 2.134}, "Nb": {"anions_around": 5.5, "median_bond_angstrom": 1.976}}, "largest_force_left_ev_angstrom": 0.026, "structure_from_learned_potential": {"lattice_angstrom": [[10.885, 0.0, 0.0], [0.0, 10.885, 0.0], [0.0, 0.0, 10.885]], "sites_fractional": [["O", 0.6909, 0.494, 0.8279], ["Hf", 0.7736, 0.9857, 0.6036], ["Hf", 0.6122, 0.715, 0.1923], ["O", 0.409, 0.2966, 0.0241], ["Hf", 0.6345, 0.7533, 0.4706], ["N", 0.7242, 0.0257, 0.7771], ["O", 0.8626, 0.3394, 0.9158], ["Hf", 0.5589, 0.2417, 0.1292], ["O", 0.2676, 0.7976, 0.4999], ["O", 0.5882, 0.9076, 0.5747], ["Hf", 0.3983, 0.8931, 0.5882], ["O", 0.8689, 0.921, 0.9872], ["O", 0.0405, 0.6719, 0.2401], ["O", 0.1656, 0.318, 0.0798], ["N", 0.307, 0.8475, 0.751], ["Hf", 0.9091, 0.5685, 0.3627], ["O", 0.9479, 0.2135, 0.3578], ["O", 0.7807, 0.6392, 0.4999], ["Hf", 0.0461, 0.0787, 0.2507], ["O", 0.2324, 0.0254, 0.2268], ["O", 0.1003, 0.0423, 0.4323], ["Hf", 0.599, 0.04, 0.3943], ["O", 0.7464, 0.9294, 0.4243], ["O", 0.103, 0.3841, 0.8338], ["O", 0.245, 0.0551, 0.6133], ["N", 0.4081, 0.6119, 0.8049], ["O", 0.1995, 0.2433, 0.3047], ["O", 0.2731, 0.7671, 0.2552], ["O", 0.0685, 0.7117, 0.769], ["Hf", 0.7763, 0.0309, 0.1181], ["Nb", 0.1236, 0.3932, 0.255], ["Nb", 0.4288, 0.5172, 0.2793], ["O", 0.8138, 0.4046, 0.3957], ["O", 0.7297, 0.8568, 0.1538], ["O", 0.0653, 0.4511, 0.4145], ["O", 0.6218, 0.1548, 0.5358], ["Nb", 0.8203, 0.2865, 0.2418], ["O", 0.708, 0.3756, 0.1236], ["Hf", 0.2873, 0.0437, 0.8037], ["O", 0.794, 0.6546, 0.2455], ["O", 0.9464, 0.1229, 0.8642], ["O", 0.3731, 0.3742, 0.7367], ["O", 0.3741, 0.0325, 0.9652], ["Nb", 0.2476, 0.7033, 0.8136], ["Hf", 0.2922, 0.3874, 0.9055], ["O", 0.214, 0.5463, 0.9673], ["O", 0.4869, 0.8346, 0.1091], ["Hf", 0.9042, 0.7648, 0.1287], ["Hf", 0.7909, 0.2077, 0.7894], ["O", 0.9561, 0.4313, 0.2032], ["Hf", 0.0505, 0.033, 0.6102], ["Nb", 0.5772, 0.0307, 0.8617], ["O", 0.0974, 0.274, 0.5895], ["Hf", 0.385, 0.9171, 0.2421], ["N", 0.2371, 0.5215, 0.2439], ["N", 0.6463, 0.113, 0.0079], ["Nb", 0.0313, 0.9572, 0.9457], ["Nb", 0.4141, 0.5458, 0.6339], ["N", 0.5601, 0.4485, 0.5985], ["N", 0.8896, 0.134, 0.6122], ["N", 0.911, 0.1879, 0.1275], ["N", 0.946, 0.4821, 0.6346], ["Nb", 0.9502, 0.7146, 0.6457], ["Hf", 0.742, 0.5124, 0.6593], ["O", 0.8055, 0.6813, 0.7261], ["O", 0.5565, 0.8601, 0.8718], ["Hf", 0.2867, 0.1488, 0.0792], ["O", 0.7711, 0.3281, 0.6457], ["Hf", 0.1965, 0.6677, 0.4026], ["Hf", 0.7727, 0.5001, 0.987], ["O", 0.6486, 0.6438, 0.0205], ["Hf", 0.4867, 0.7144, 0.9551], ["Hf", 0.9171, 0.3014, 0.5219], ["Hf", 0.2753, 0.1323, 0.4429], ["O", 0.1083, 0.9756, 0.7883], ["N", 0.4472, 0.5979, 0.132], ["N", 0.4081, 0.0064, 0.4203], ["O", 0.2222, 0.5633, 0.6614], ["Hf", 0.1989, 0.6671, 0.1079], ["O", 0.4853, 0.3589, 0.2639], ["N", 0.9336, 0.8853, 0.6153], ["Nb", 0.1037, 0.4297, 0.669], ["N", 0.6941, 0.1553, 0.2618], ["N", 0.1048, 0.0732, 0.0455], ["O", 0.2282, 0.2044, 0.8856], ["O", 0.9394, 0.9421, 0.2208], ["Hf", 0.0213, 0.2512, 0.9708], ["O", 0.4517, 0.0556, 0.7211], ["O", 0.4464, 0.1051, 0.1901], ["O", 0.5952, 0.2316, 0.7883], ["O", 0.3004, 0.7614, 0.9772], ["O", 0.5666, 0.6171, 0.3515], ["O", 0.4946, 0.7035, 0.5851], ["O", 0.8982, 0.6241, 0.0106], ["Nb", 0.5232, 0.2761, 0.6321], ["O", 0.0756, 0.805, 0.0342], ["O", 0.5505, 0.8482, 0.329], ["O", 0.0233, 0.6773, 0.4803], ["O", 0.3411, 0.5542, 0.4584], ["O", 0.3873, 0.2514, 0.5269]]}, "structure_after_r2scan": {"lattice_angstrom": [[10.963, 0.132, 0.093], [0.132, 10.683, 0.0], [0.093, 0.0, 11.065]], "sites_fractional": [["O", 0.6953, 0.5027, 0.83], ["Hf", 0.7818, 0.9787, 0.6025], ["Hf", 0.613, 0.7173, 0.1902], ["O", 0.4057, 0.294, 0.0213], ["Hf", 0.633, 0.7534, 0.4637], ["N", 0.7252, 0.0237, 0.7717], ["O", 0.8622, 0.3381, 0.916], ["Hf", 0.5544, 0.2425, 0.1259], ["O", 0.2589, 0.8042, 0.4987], ["O", 0.5823, 0.9111, 0.5678], ["Hf", 0.3919, 0.8955, 0.5779], ["O", 0.8762, 0.9161, 0.991], ["O", 0.0402, 0.6699, 0.2464], ["O", 0.1597, 0.3143, 0.0828], ["N", 0.3126, 0.8498, 0.7461], ["Hf", 0.9061, 0.5695, 0.3661], ["O", 0.9328, 0.1997, 0.3609], ["O", 0.7743, 0.6353, 0.5018], ["Hf", 0.0451, 0.0738, 0.2529], ["O", 0.2304, 0.022, 0.218], ["O", 0.1061, 0.0442, 0.432], ["Hf", 0.6006, 0.0433, 0.4001], ["O", 0.7471, 0.925, 0.4274], ["O", 0.1, 0.3851, 0.838], ["O", 0.2519, 0.0539, 0.6114], ["N", 0.416, 0.6163, 0.7964], ["O", 0.1907, 0.2427, 0.3071], ["O", 0.2743, 0.7715, 0.2559], ["O", 0.0728, 0.7181, 0.7766], ["Hf", 0.7769, 0.0314, 0.1145], ["Nb", 0.1178, 0.3943, 0.2511], ["Nb", 0.4232, 0.5187, 0.2784], ["O", 0.811, 0.4031, 0.3979], ["O", 0.7311, 0.8559, 0.1493], ["O", 0.0516, 0.4349, 0.4126], ["O", 0.6242, 0.1608, 0.5385], ["Nb", 0.8138, 0.2855, 0.246], ["O", 0.704, 0.3751, 0.1252], ["Hf", 0.2906, 0.0458, 0.8002], ["O", 0.792, 0.6605, 0.2538], ["O", 0.9428, 0.1176, 0.8703], ["O", 0.3712, 0.3653, 0.7436], ["O", 0.375, 0.0284, 0.9571], ["Nb", 0.2525, 0.7061, 0.8133], ["Hf", 0.2892, 0.3819, 0.906], ["O", 0.221, 0.5486, 0.9637], ["O", 0.4869, 0.8345, 0.1085], ["Hf", 0.9093, 0.7619, 0.1328], ["Hf", 0.7962, 0.2059, 0.786], ["O", 0.9487, 0.4312, 0.2057], ["Hf", 0.0575, 0.0274, 0.6078], ["Nb", 0.5802, 0.0347, 0.8596], ["O", 0.1012, 0.2705, 0.5901], ["Hf", 0.3877, 0.9235, 0.2432], ["N", 0.2332, 0.5207, 0.2473], ["N", 0.6471, 0.1123, 0.0047], ["Nb", 0.0362, 0.9498, 0.9439], ["Nb", 0.4148, 0.5506, 0.6313], ["N", 0.5609, 0.448, 0.608], ["N", 0.8949, 0.1287, 0.6136], ["N", 0.9099, 0.187, 0.1315], ["N", 0.9539, 0.49, 0.6412], ["Nb", 0.9588, 0.709, 0.6521], ["Hf", 0.7421, 0.5158, 0.6632], ["O", 0.8082, 0.6914, 0.722], ["O", 0.5605, 0.8601, 0.8699], ["Hf", 0.2847, 0.142, 0.0736], ["O", 0.7863, 0.3337, 0.6475], ["Hf", 0.1928, 0.6742, 0.3982], ["Hf", 0.7721, 0.4972, 0.9883], ["O", 0.6423, 0.6377, 0.0257], ["Hf", 0.4894, 0.7166, 0.9525], ["Hf", 0.9231, 0.2998, 0.5178], ["Hf", 0.2733, 0.1465, 0.4489], ["O", 0.1119, 0.9822, 0.788], ["N", 0.4328, 0.5968, 0.13], ["N", 0.4075, 0.0177, 0.416], ["O", 0.2252, 0.5615, 0.6692], ["Hf", 0.2139, 0.6673, 0.1085], ["O", 0.4799, 0.3555, 0.263], ["N", 0.9445, 0.881, 0.6097], ["Nb", 0.1071, 0.4274, 0.6751], ["N", 0.6884, 0.1519, 0.2568], ["N", 0.1021, 0.0657, 0.0449], ["O", 0.2215, 0.2014, 0.8902], ["O", 0.9399, 0.9377, 0.225], ["Hf", 0.0177, 0.2468, 0.9731], ["O", 0.4548, 0.0773, 0.7244], ["O", 0.4414, 0.1037, 0.1791], ["O", 0.6054, 0.2387, 0.7897], ["O", 0.305, 0.7652, 0.9716], ["O", 0.5617, 0.6176, 0.3442], ["O", 0.4878, 0.707, 0.5725], ["O", 0.8936, 0.6209, 0.0163], ["Nb", 0.5179, 0.2727, 0.6409], ["O", 0.0814, 0.7954, 0.0379], ["O", 0.5535, 0.8547, 0.3256], ["O", 0.0233, 0.6712, 0.4826], ["O", 0.335, 0.5578, 0.4559], ["O", 0.3851, 0.2619, 0.5309]]}, "run_times": ["r²SCAN and HSE06 on the channel's crystal in our DFT code (4 atoms): 11 s on 16 vCPUs (Intel Xeon).", "melt, quench and vibrations of the glass with PET-MAD, 6 runs (100 atoms): 852 to 2,712 s each on 4 vCPUs (AMD EPYC, Intel Xeon).", "r²SCAN relaxation of the glass in our DFT code, 6 runs (100 atoms): 165 to 1,984 s each on 16 vCPUs (AMD EPYC, Intel Xeon).", "levels of the glass in our DFT code, once with HSE06 and twice with dielectric-dependent PBE0, 6 runs (100 atoms): 348 to 822 s each on 16 vCPUs (AMD EPYC, Intel Xeon).", "melt and quench of the insulator on the channel with PET-MAD, 10 runs (283 atoms): 808 to 1,957 s each on 16 vCPUs (AMD EPYC, Intel Xeon).", "r²SCAN relaxation of the stack in our DFT code, 10 runs (373 atoms): 467 to 1,221 s each on 16 vCPUs (Intel Xeon)."]}